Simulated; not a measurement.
{"property": "how strain changes a hop's barrier", "host": "hexagonal La2O3", "formula": "La2O3", "defect": "Fe on a site of La paired with a vacancy of La", "symbol": "Fe_La–v_La", "method": "Plane-wave PAW DFT, in a supercell of 120 sites with one k-point away from Γ, Gaussian smearing of 0.01 eV and no symmetry, at 0 K and without vibrations, dispersion or spin–orbit coupling. The starts are the lowest form and the highest saddle of the lowest path for long-range travel that a search with elastic bands had found in r²SCAN, without strain and with an older build. That path keeps the vacancy within 5.6 Å of the guest. r²SCAN relaxed the atoms to 0.005 eV/Å without strain, and to 0.01 at each strain of the series. The saddle, to twice those forces, came from a minimum-mode search that tested its curvature and order once but not its ends, and was mostly followed by relaxations across that mode and our own Newton steps along it. HSE06 and PBEsol each moved the atoms again, without strain. Each method has its own lattice and elastic constants, and its cutoff's middle is 570 eV in r²SCAN, 510 eV in HSE06 and 510 eV in PBEsol. Each relaxed cell was searched for lower electronic states, with an open shell's net spin held. A strained one starts from the unstrained structure and magnetic order, so another form may come lower under strain. Dipoles come from the stress less the perfect supercell's, averaged over the defect's own symmetry. Charged formation energies have Kumagai and Oba's correction, with r²SCAN's static permittivity and its slope in the strain. Their dipoles take the band edge's own slope, in place of the program's estimated offset. A barrier is a plain difference of energies.", "known_error": "This kind missed its check against measurements. The main methods missed five measured migration volumes, all small, by 93% of their mean size on average. Only one was in a host with a gap, germanium, where r²SCAN has the right sign but over twice the size. No saddle's anisotropy was checked. A migration volume can depend on the supercell's size, mostly in oxides and Ge. In r²SCAN a larger supercell changed 13 of 77 migration volumes by over 10% and 0.5 Å³, with a median of 19% among those. Ten of them were among the 32 in oxides, and two among the five in Ge.", "definitions": "Strain and stress are positive in tension. The conventional cell's a lies along x and its b in the plane of x and y, and tensors are listed as xx, yy, zz, yz, xz and xy. The elastic dipole is minus the formation energy's slope in the strain, with the atoms' chemical potentials fixed. The relaxation volume is that energy's slope in the pressure, where 1 Å³ is 6.24 meV/GPa. It's the crystal's change of volume at a fixed number of sites. An atom's listed neighbours are only its nearest, and may leave out bonds that are over about a tenth longer. So these volumes and the series leave out the new site that a vacancy's atom may take elsewhere, which its formation volume and enthalpy would include. A charged defect's values depend on where its electrons go, and have the Fermi level tied to the valence band's top unless they name the conduction band. Where a strain splits either edge, dipoles and slopes take its mean. In this host two valleys of the valence band's top are nearly level, so its slope is a blend of theirs. The barrier is the saddle's energy over the lowest form's, which needn't lie beside it, and leaves out the defect's formation. The migration dipole is the saddle's less the mean over the lowest form's orientations, and a positive migration volume means that pressure raises the barrier. Under biaxial strain the crystal is a film on the named plane with a free face, and under uniaxial stress a bar along the named direction with free sides, both by linear elasticity. Slopes are for the printed orientation under each equivalent plane or direction. The series takes at each sign the one that lowers the energy most, as if the defect could turn, and does so for the form and the saddle separately, so it gives the easiest copy of this hop, which needn't be enough for long-range travel. The barrier's slopes hold only while a strain splits the lowest form's orientations by less than kT.", "notes": ["Another saddle on the path lay within 0.15 eV of this one, and could become the highest under strain.", "This charge needn't be the stable one at a given Fermi level.", "Without strain, one such path runs only within one plane, or any equivalent one, and the search found none as low that spreads further.", "All the methods share a supercell and k-point that needn't have the host's symmetry. Where an unpaired electron has nearly equal orbitals to choose from, that can pick one or turn the dipole.", "In r²SCAN the correction for the charge's images gives +4 Å³ of the relaxation volume of the lowest form, which is less sure for that.", "HSE06 has no value for the saddle, since the search left this saddle.", "In r²SCAN the correction for the charge's images gives +4 Å³ of the relaxation volume of the saddle, which is less sure for that.", "At a biaxial strain of +2% in r²SCAN, the saddle may have changed its form, as an atom moved 0.38 Å.", "The series has no value for the saddle at a volume change of +1.5%, a biaxial strain of -2% and a biaxial strain of -1%, since the search left this saddle."], "host_crystal": {"space_group": "P-3m1", "a_b_c_Å": {"r²SCAN": [3.935, 3.935, 6.127], "HSE06": [3.919, 3.919, 6.139], "PBEsol": [3.906, 3.906, 6.041]}, "volume_per_atom_Å3": {"r²SCAN": 16.43, "HSE06": 16.33, "PBEsol": 15.97}, "bulk_modulus_GPa": {"r²SCAN": 116, "HSE06": 117, "PBEsol": 117}, "elastic_constants_in_r²SCAN_GPa": {"C11": 212, "C12": 127, "C13": 85, "C14": 31, "C24": -31, "C33": 134, "C44": 64, "C56": 31, "C66": 43}, "band_gap_eV": {"r²SCAN": 4.23, "HSE06": 5.28, "PBEsol": 3.77}, "gap_under_pressure_meV_per_GPa": {"r²SCAN": 1.8, "HSE06": 5.2, "PBEsol": 2.1}}, "lowest_form": {"charge": -3, "net_spin_μB": 5, "structure_in_r²SCAN": {"point_group_within_0.04_Å": "m", "in_words": "One Fe has 4 O at 1.88 to 1.94 Å, and lies 0.73 Å from a site of La, which in the perfect crystal has 7 neighbours at a mean 2.53 Å. A site of La, which in the perfect crystal has 7 neighbours at a mean 2.53 Å, is empty, with 1 O at 2.27 Å, 2 O at 2.50 Å and 4 O at 3.06 to 3.08 Å from its middle. The host's other largest moves are O by 0.73 Å, O by 0.39 Å, O by 0.39 Å and O by 0.39 Å. The largest moments, in μB, are 3.98 on Fe, 0.26 on O, 0.20 on O and 0.19 on O.", "nearest_atoms_Å": ["Fe 0.00 -1.09 -1.19", "O 0.00 -1.12 0.68", "O 0.00 0.68 -1.86", "O -1.65 -2.10 -1.32", "O 1.65 -2.10 -1.32", "O -2.07 2.27 0.46", "O 2.07 2.27 0.46", "O 0.00 3.68 2.82", "O 2.26 -0.21 2.82", "O -2.26 -0.21 2.82", "O -2.32 -0.01 -3.60", "O 2.32 -0.01 -3.60"]}, "Bader_charges_and_volumes_in_r²SCAN": "Fe +1.71 e and 11.0 Å³; the perfect host's La +2.09 e and 18.8 Å³; the perfect host's O -1.39 e and 14.8 Å³", "elastic_dipole_eV": {"r²SCAN": [0.1, -3.4, -1.0, 2.1, 0.0, 0.0], "HSE06": [0.5, -3.2, 2.8, 2.0, 0.0, 0.0], "PBEsol": [-3.2, -6.3, 1.8, 2.2, 0.0, 0.0]}, "relaxation_volume_Å3": {"r²SCAN": -1.7, "HSE06": 1.6, "PBEsol": -0.7}, "relaxation_volume_with_the_Fermi_level_at_the_conduction_band_Å3": {"r²SCAN": -2.6, "HSE06": -0.9, "PBEsol": -1.7}}, "saddle": {"charge": -3, "net_spin_μB": 5, "structure_in_r²SCAN": {"point_group_within_0.04_Å": "1", "in_words": "One Fe has 4 O at 1.89 to 1.93 Å, and lies 0.51 Å from a site of La, which in the perfect crystal has 7 neighbours at a mean 2.53 Å. One O has 1 Fe at 1.90 Å, 1 La at 2.33 Å and 2 La at 2.54 to 2.68 Å, and lies 1.04 Å from a site of O, which in the perfect crystal has 4 neighbours at a mean 2.39 Å. One La lies between the sites, with 3 O at 2.25 to 2.43 Å, 2 O at 2.65 to 2.74 Å, 1 O at 2.99 Å and 1 Fe at 3.24 Å. A site of La, which in the perfect crystal has 7 neighbours at a mean 2.53 Å, is empty, with 2 O at 2.01 to 2.15 Å, 1 O at 2.30 Å, 3 O at 3.00 to 3.13 Å and 1 O at 3.37 Å from its middle. A site of La, which in the perfect crystal has 7 neighbours at a mean 2.53 Å, is empty, with 2 O at 2.19 to 2.24 Å, 1 O at 2.67 Å, 3 O at 2.93 to 3.12 Å and 1 O at 3.44 Å from its middle. The host's other largest moves are O by 0.99 Å, O by 0.57 Å, O by 0.52 Å and O by 0.51 Å. The largest moments, in μB, are 3.95 on Fe, 0.27 on O, 0.21 on O and 0.20 on O.", "nearest_atoms_Å": ["Fe 0.56 -2.10 -0.50", "O 0.61 -0.34 -1.21", "La -0.27 0.84 0.60", "O 2.21 -3.02 -0.42", "O 0.42 -1.62 1.34", "O -1.10 -3.07 -0.43", "O 2.06 1.36 1.09", "O -1.25 3.32 -0.02", "O -3.12 0.25 -0.06", "O -1.46 1.34 2.44", "La 0.45 0.15 -3.70", "La 2.65 1.39 -1.22", "O 2.99 -0.90 -2.66", "O 0.73 2.62 -2.54", "O -3.62 2.65 -2.55", "O -1.78 -1.15 -2.81", "O 2.79 -1.04 3.63", "O 0.78 2.88 3.73", "O -1.58 -1.32 3.82"]}, "Bader_charges_and_volumes_in_r²SCAN": "Fe +1.68 e and 10.6 Å³; O -1.32 e and 15.0 Å³; La +2.10 e and 21.3 Å³", "elastic_dipole_eV": {"r²SCAN": [1.7, -2.4, 5.1, 5.0, -3.7, -0.3], "PBEsol": [-1.8, -5.8, 8.4, 4.8, -3.7, -0.3]}, "relaxation_volume_Å3": {"r²SCAN": 4.3, "PBEsol": 5.6}, "relaxation_volume_with_the_Fermi_level_at_the_conduction_band_Å3": {"r²SCAN": 3.4, "PBEsol": 4.6}}, "hop": {"largest_moves_between_its_ends": "La by (-2.0, 1.1, -3.0) Å and O by (-0.1, 0.0, -0.9) Å", "barrier_eV": {"r²SCAN": 1.49, "PBEsol": 1.53}, "migration_dipole_eV": {"r²SCAN": [3.5, -0.7, 6.2, 5.0, -3.7, -0.3], "PBEsol": [3.1, -1.0, 6.7, 4.8, -3.7, -0.3]}, "migration_volume_Å3": {"r²SCAN": 6.2, "PBEsol": 6.5}, "slopes_of_the_barrier": {"meV_per_%_of_biaxial_strain": {"(0 0 1)": {"r²SCAN": 51, "PBEsol": 66}}, "meV_per_%_of_strain_under_uniaxial_stress": {"[1 0 0]": {"r²SCAN": 16, "PBEsol": 16}, "[1 1 0]": {"r²SCAN": -14, "PBEsol": -9}, "[0 1 0]": {"r²SCAN": 28, "PBEsol": 32}}}, "classical_rates_with_an_assumed_prefactor_of_1e13_per_s": {"at_400_°C": {"log10_of_hops_per_s": {"r²SCAN": 1.8, "PBEsol": 1.5}, "factor_at_1_GPa_of_pressure": {"r²SCAN": 0.51, "PBEsol": 0.5}, "range_of_the_methods_in_decades": 0.3}}}, "agreement_of_the_methods": "Each of the defect's volumes and slopes has 2 to 3 methods. Of the 9 that aren't close to zero, they differ on the sign of 1 (the volume of the lowest form), and their range is a median 24% of the largest size.", "series_in_r²SCAN": {"hydrostatic_pressure": {"volume_change_%": [-1.5, 0.0, 1.5], "pressure_GPa": [1.79, 0.0, -1.68], "lowest_form": {"mean_distance_from_Fe_to_its_4_nearest_O_Å": [1.908, 1.912, 1.916], "mean_distance_from_an_empty_site_of_La_to_its_neighbours_Å": [2.763, 2.792, 2.821]}, "saddle": {"mean_distance_from_Fe_to_its_4_nearest_O_Å": [1.901, 1.904, null], "mean_distance_from_an_empty_site_of_La_to_its_neighbours_less_any_that_has_left_its_site_Å": [2.739, 2.76, null]}, "barrier_eV": [1.558, 1.493, null]}, "biaxial_strain_on_(0 0 1)": {"strain_%": [-2.0, -1.0, 0.0, 1.0, 2.0], "stress_GPa": [-5.02, -2.41, 0.0, 2.2, 4.2], "volume_change_per_unit_strain": 0.73, "lowest_form": {"mean_distance_from_Fe_to_its_4_nearest_O_Å": [1.894, 1.903, 1.912, 1.921, 1.928], "mean_distance_from_an_empty_site_of_La_to_its_neighbours_Å": [2.755, 2.773, 2.792, 2.812, 2.832]}, "saddle": {"mean_distance_from_Fe_to_its_4_nearest_O_Å": [null, null, 1.904, 1.908, 1.913], "mean_distance_from_an_empty_site_of_La_to_its_neighbours_less_any_that_has_left_its_site_Å": [null, null, 2.76, 2.776, 2.796]}, "barrier_eV": [null, null, 1.493, 1.518, 1.491]}, "uniaxial_stress_along_[1 0 0]_unless_another_is_named": {"strain_%": [-1.0, 0.0, 1.0], "stress_GPa": [-0.89, 0.0, 0.87], "volume_change_per_unit_strain": 0.14, "lowest_form": {"direction": ["[1 1 0]", null, "[1 0 0]"], "mean_distance_from_Fe_to_its_4_nearest_O_Å": [1.91, 1.912, 1.914], "mean_distance_from_an_empty_site_of_La_to_its_neighbours_Å": [2.788, 2.792, 2.795]}, "saddle": {"direction": ["[0 1 0]", null, "[1 1 0]"], "mean_distance_from_Fe_to_its_4_nearest_O_Å": [1.905, 1.904, 1.906], "mean_distance_from_an_empty_site_of_La_to_its_neighbours_less_any_that_has_left_its_site_Å": [2.761, 2.76, 2.768]}, "barrier_eV": [1.466, 1.493, 1.485]}}, "run_times": ["r²SCAN relaxation and search for lower states of the perfect supercell, in the DFT code (120 atoms): 177 s on 8 vCPUs (AMD EPYC).", "r²SCAN relaxation and search for lower states, in the DFT code (119 atoms): 261 s on 8 vCPUs (AMD EPYC).", "r²SCAN relaxations and searches for lower states under strain of the perfect supercell, in the DFT code, 5 runs (120 atoms): 315 to 698 s each on 8 vCPUs (AMD EPYC).", "r²SCAN relaxations and searches for lower states under strain, in the DFT code (119 atoms): 4,529 s on 8 vCPUs (Intel Xeon).", "r²SCAN saddle search and search for lower states, in the DFT code (119 atoms): 1,237 s on 8 vCPUs (AMD EPYC).", "r²SCAN saddle searches and searches for lower states under strain, in the DFT code (119 atoms): 21,695 s on 8 vCPUs (Intel Xeon).", "HSE06 relaxation and search for lower states of the perfect supercell, in the DFT code (120 atoms): 48 s on one H200.", "HSE06 relaxation and search for lower states, in the DFT code (119 atoms): 1,345 s on 16 vCPUs (Intel Xeon).", "HSE06 saddle search and search for lower states, in the DFT code (119 atoms): 7,693 s on 16 vCPUs (Intel Xeon).", "PBEsol relaxation and search for lower states of the perfect supercell, in the DFT code (120 atoms): 154 s on 8 vCPUs (AMD EPYC).", "PBEsol relaxation and search for lower states, in the DFT code (119 atoms): 657 s on 8 vCPUs (Intel Xeon).", "PBEsol saddle search and search for lower states, in the DFT code (119 atoms): 242 s on 8 vCPUs (AMD EPYC)."]}